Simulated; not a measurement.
{"formula": "Li2In2GeSe6", "space_group": "Cc", "property": "an insulator's band gap by Slater's half-occupation idea, a semilocal stand-in for GW", "method": {"name": "the DFT-1/2 method, starting from the crystal as relaxed in r²SCAN+rVV10", "program": "VASP 6.6.1; Quantum ESPRESSO 7.5 for the free atoms' tabulated potentials", "run_in": "PBEsol-1/2", "in_general": "Ferreira, Marques and Teles's method (2008) adds to PBEsol the change in an atom's potential on losing half an electron, cut off to give the widest gap. It is self-consistent, without spin–orbit coupling. Against Tran and Blaha's measured gaps (2017), ours average 0.3 eV too wide for 32 semiconductors (at worst 1.0), and too narrow for five wide-gap oxides (0.5), seven wide-gap halides (1.0), and copper(I) oxide and halides (0.9). Quantum ESPRESSO's atomic code gives that change in the potential, and VASP the levels. Our own scripts trim the change, add it to the PAW data, choose the shells and radii, and find the band edges.", "caveats": ["Its base functional and its rule for d shells were kept here partly because the alternatives overshot measured gaps further, and this crystal may have been among those compared."]}, "values": {"band_gap_in_PBEsol-1/2_in_eV": 2.1, "excess_of_the_least_direct_gap_over_the_band_gap_in_PBEsol-1/2_in_eV": 0}, "structure": {"cell": {"a": 12.762, "b": 7.449, "c": 12.694, "beta": 110.04}, "sites": [["Li", "4a", 0, 0.1005, 0], ["Li", "4a", 0.211, 0.2947, 0.6676], ["In", "4a", 0.0234, 0.4068, 0.3142], ["In", "4a", 0.3458, 0.0702, 0.0102], ["Ge", "4a", 0.275, 0.2336, 0.2517], ["Se", "4a", 0.0182, 0.2549, 0.4971], ["Se", "4a", 0.1965, 0.2623, 0.0577], ["Se", "4a", 0.2031, 0.9775, 0.3061], ["Se", "4a", 0.2299, 0.4859, 0.3371], ["Se", "4a", 0.3972, 0.2301, 0.6235], ["Se", "4a", 0.4684, 0.2491, 0.3031]], "relaxed_in": "r²SCAN+rVV10", "starting_structure": "a measured one from the Crystallography Open Database"}, "notes_on_the_results": {"notes": ["Band gap in PBEsol-1/2, by VASP, on the structure that r²SCAN+rVV10 gave: 2.10 eV, direct, at Γ.", "In plain PBEsol, the valence top's projection on the atoms' orbitals is 95% Se p. Half an electron was taken from Se 4p.", "The radius was scanned on a coarser k-mesh, where plain PBEsol gives a gap of 1.20 eV. With Se 4p's potential cut off at 1.66, 1.94 and 2.27 Å, the gap is 2.04, 2.07 and 1.79 eV, so 1.83 Å was taken, at the peak of a curve through those.", "With the correction, the projection is 96% Se p at the valence top, and 41% Ge s and 41% Se p at the conduction bottom.", "Band gap in r²SCAN+rVV10 itself, by our DFT code in the ground state: 1.63 eV, direct, at Γ."]}, "run_times": {"this_calculation": ["VASP, PBEsol-1/2 ground state and band-edge search, with the coarser runs that choose the correction (22 atoms, 18 k-points): 23 min on 16 vCPUs (Intel Xeon)."]}}